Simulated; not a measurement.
{"formula": "RhPt3Cu", "space_group": "P2_1/m", "property": "magnetocrystalline anisotropy and orbital moments", "method": {"name": "r²SCAN with spin–orbit coupling, in the projected form, by second variation, summed by tetrahedra, without the spins' canting", "program": "dft", "known_error": "On 20 ferromagnetic metals in our tests, given their measured structures and orders, it had the measured easy direction for 16 and the anisotropy constant within a factor of two for 10, but another order can reverse its sign. r²SCAN has no unique form for spins that can tilt. On 60 random magnets with small cells, in the DFT code but with smearing, older PAW data and coarser k-meshes, the spin–orbit part in its multicollinear form, which we trust less, differed from the projected form's by a median of 21%, and had the other sign for 6."}, "notes": ["The anisotropy field is 2K/M, the magnetic hardness is √(K/μ₀M²), and the bound on the energy product is for a coercivity as large as that field.", "With so heavy an element, second variation can be a third off a self-consistent result.", "The anisotropy is for 0 K, and includes the dipolar energy. We haven't tested the orbital moments against measurements.", "An element's sites are numbered as they come in the structure.", "The remaining notes are on the crystal's structure and ground state.", "The magnetic orders were compared without spin–orbit coupling, which is strong on Rh, and can change which is lowest.", "r²SCAN can give a metal moments that are too large, or that the real one lacks, and can choose the wrong order."], "caution": "The crystal's structure or ground state is in some doubt; see the notes after the results.", "structure": {"cell": {"a": 4.691, "b": 4.526, "c": 7.172, "beta": 108.89}, "sites": [["Rh", "2e", 0.131, 0.25, 0.1026], ["Pt", "2e", 0.3311, 0.25, 0.4919], ["Pt", "2e", 0.5399, 0.25, 0.9035], ["Pt", "2e", 0.9412, 0.25, 0.7019], ["Cu", "2e", 0.7327, 0.25, 0.301]], "relaxed_in": "r²SCAN", "starting_structure": "a calculated one from the Alexandria database"}, "values": {"anisotropy_constant_MJ_per_m3": 6.07, "anisotropy_energy_meV_per_magnetic_atom": 2.7, "easy_axis": "b", "hard_axis": "[1 0 0.21]", "direction_is_clear_of_the_k_point_error": true, "anisotropy_field_T": 62, "magnetic_hardness_parameter": 11.23, "bound_on_the_energy_product_kJ_per_m3": 12, "spin_magnetisation_T": 0.25, "orbital_moments_μB": {"spins along b": {"Rh": 0.034, "Pt1": 0.047, "Pt2": 0.061, "Pt3": 0.043, "Cu": -0.002}, "spins along [0.02 0 1]": {"Rh": 0.033, "Pt1": 0.026, "Pt2": 0.076, "Pt3": 0.059, "Cu": 0.001}}}, "ground_state": {"method": "r²SCAN", "program": "dft", "energy_above_hull_meV_per_atom": 89, "magnetic_order": "ferromagnetic", "kind_of_order_is_decided_in_this_method": false}, "notes_on_the_results": {"notes": ["Spin–orbit coupling is added to the collinear state by second variation. In r²SCAN the spin moments within atomic spheres are Rh 0.80, Pt1 0.17, Pt2 0.29, Pt3 0.24, Cu 0.06 μB.", "The easiest direction is b. Spins along [0.02 0 1] cost 2.73 meV per magnetic atom more, and along [1 0 0.21], the hardest, 4.30. The barrier between the first two is K = 6.07 MJ/m³, to within about 0.38 from the k-points and how they are summed.", "In meV per magnetic atom, the energy along [0.02 0 1] less that along b is made of +2.38 from spin–orbit coupling in second variation with smearing, +0.34 from removing the smearing and +0.00 from the dipolar fields between the atoms (without a sample's shape). Half the change in each element's spin–orbit energy is Rh −0.76, Pt +2.51, Cu +0.00. That splits what two elements cause together equally between them, and would add up to the first part if second order were exact.", "Orbital moments are means over a site's atoms, projected on orthogonalised (Löwdin) atomic orbitals, in second variation, and positive where parallel to the atom's spin.", "The dipolar part is summed over the spin density of the run without spin–orbit coupling. It leaves out each atom's field on itself, taking an atom to be all the points that lie nearest to it.", "In its projected form, r²SCAN sees the spin density only along the direction that is being tested, so a tilt of the spins away from that direction has no exchange field. Symmetry lets the spins cant when they lie along some of these directions. The projected form leaves out the energy of that canting, which can exceed the whole anisotropy, and reverse its sign.", "The finest k-mesh has 7,776 points. The directions' energies are summed on it by tetrahedra, which have no smearing but converge more slowly with the k-mesh. The density, the spin and orbital moments and the elements' shares have a Gaussian smearing of 0.1 eV. The PAW data and the cutoff, of 627 eV, are the defaults of the DFT code.", "The remaining notes are on the crystal's structure and ground state.", "The magnetic order is undecided, since the lowest states are too close to rank with confidence."]}, "run_times": {"this_property": ["r²SCAN single point (10 atoms, 288 k-points, spin-polarised): 84 s on 8 vCPUs (Intel Xeon).", "NumPy and SciPy, dipolar sum over the spin density: 8 s on 8 vCPUs (Intel Xeon).", "r²SCAN single point with force-theorem magnetic anisotropy, continued from the converged state, 2 runs (10 atoms, 288 k-points, spin-polarised): 13 min (2,304-point k-mesh for the non-self-consistent bands) and 30 min (7,776-point k-mesh for the non-self-consistent bands) on 8 vCPUs (Intel Xeon).", "Together these used 5.9 vCPU-hours."]}}